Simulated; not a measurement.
{"formula": "YGaS3", "space_group": "Ama2", "property": "point defect", "of": {"defect": "Ni on Ga's site"}, "method": {"name": "HSE06 supercell at one k-point, with the atoms held where r²SCAN+rVV10 left them after a search in PBEsol, and corrected for its size", "program": "VASP 6.6.1, with our DFT code for the band gap and the permittivities, and pydefect 0.10.1 for the correction", "known_error": "Twelve levels of V to Ni in five semiconductors, none an oxide or halide, lay 0.2 eV too near the valence band on average and up to 0.75."}, "notes": ["Charges from +1 to −3 were calculated, in a supercell of 50 atoms whose images lie 10.0 Å apart. There, at one mean-value k-point, away from Γ, VASP relaxed 25 defect structures with PBEsol, and then, with r²SCAN+rVV10, the best at each charge that the defect held. A relaxation stops, often at its first step in the second functional, once it is predicted to gain under 4 meV more in the first or 8 meV in the second, and that gain is counted. One that runs out of steps may have up to 50 meV left. The size correction (after Kumagai and Oba) uses a static permittivity of 5.8 to 11.4 by axis.", "VASP then ran HSE06 on four of the defect's structures and on the perfect cell, with the atoms held. Those are the states that were stable in r²SCAN or might become so, with any other spin that lay lowest in PBEsol but that neither of the two could hold, and the hybrid hasn't tested any other charge. The valence-band top is the perfect cell's highest level, moved by r²SCAN's step from its k-point to the true top, and the gap of 2.8 eV is HSE06's by our DFT code.", "Only the nearest neighbours are listed, so longer bonds may be left out.", "The remaining notes are on the crystal's structure and ground state.", "The gap in r²SCAN+rVV10 is typically 20 to 30% too narrow, by our tests."], "caution": "Some of these results are doubtful; see the notes after them.", "structure": {"cell": {"a": 3.861, "b": 20.722, "c": 6.328}, "sites": [["Y", "4b", 0.25, 0.1698, 0], ["Ga", "4b", 0.25, 0.3834, 0.0646], ["S", "4b", 0.25, 0.0713, 0.7063], ["S", "4b", 0.25, 0.2822, 0.2301], ["S", "4b", 0.25, 0.39, 0.7133]], "relaxed_in": "r²SCAN+rVV10", "starting_structure": "a calculated one from the Alexandria database"}, "values": {"host_band_gap_eV": 2.85, "stable_charges": [1, 0, -1, -2], "transition_levels": [{"charges": "+1/0", "above_valence_band_eV": 0.0, "below_conduction_band_eV": 2.84}, {"charges": "0/-1", "above_valence_band_eV": 0.72, "below_conduction_band_eV": 2.12}, {"charges": "-1/-2", "above_valence_band_eV": 2.76, "below_conduction_band_eV": 0.09}]}, "ground_state": {"method": "r²SCAN+rVV10", "program": "our DFT code", "energy_above_hull_meV_per_atom": 63, "magnetic_order": "none"}, "notes_on_the_results": {"notes": ["As the Fermi level rises through the gap, the defect's charge goes from +1 to 0, then −1, then −2. (+1/0) lies 0.00 eV above the valence-band top and 2.84 eV below the conduction-band bottom. (0/−1) lies 0.72 eV above the valence-band top and 2.12 eV below the conduction-band bottom. (−1/−2) lies 2.76 eV above the valence-band top and 0.09 eV below the conduction-band bottom.", "Counting from the valence-band top, the study from r²SCAN+rVV10's energies, in the same gap, has (+1/0) at 0.36 eV; (0/−1) at 1.14 eV; (−1/−2) at 2.60 eV.", "At a charge of −1, with two unpaired electrons and 86% of the atoms' spin on one Ni, it has 4 S at 2.26 to 2.34 Å, where Ga had 4 S at 2.23 to 2.34 Å. At a charge of −2, with one unpaired electron and 91% of the atoms' spin on one Ni, it has 4 S at 2.29 Å, where Ga had 4 S at 2.23 to 2.34 Å, and lies 0.3 Å off the site. At a charge of 0, with three unpaired electrons and 65% of the atoms' spin on one Ni, it has 4 S at 2.16 to 2.27 Å, where Ga had 4 S at 2.23 to 2.34 Å. At a charge of +1, with two unpaired electrons and 71% of the atoms' spin on one Ni, it has 4 S at 2.14 to 2.21 Å, where Ga had 4 S at 2.23 to 2.34 Å.", "Where Ni has a partly filled d or f shell, its levels are less sure, since its structures and spins come from semilocal functionals, and a hybrid too can misplace such a shell. That near the conduction-band bottom, and at so high a charge, (−1/−2) may not lie in the gap at all, given the error of the correction for the cell's size.", "The level (+1/0) lies so near the valence-band top that the charge +1 may not be stable. HSE06 often makes so wide a gap too narrow, by a few tenths of an eV or, in the widest, by over 2 eV, so levels may lie further from one edge or both than is given, and one just inside the true gap may be missed."]}, "run_times": {"this_property": ["Our DFT code, r²SCAN single point, 2 runs (10 atoms): 8 s (36 k-points) and 15 s (144 k-points) on 4 vCPUs (AMD EPYC).", "Our DFT code, r²SCAN single point with band energies, 2 runs (10 atoms, 36 k-points): 12 s (bands at 9 k-points) and 25 s (bands at 61 k-points) on 4 vCPUs (AMD EPYC).", "Our DFT code, HSE06 single point with band energies (10 atoms, 36 k-points, bands at 1 k-point): 29 s on 16 vCPUs (AMD EPYC).", "Our DFT code, r²SCAN single point with band energies (10 atoms, 72 k-points, bands at 4 k-points): 17 s on 4 vCPUs (Intel Xeon).", "Our DFT code, r²SCAN DFPT Γ-point phonons, permittivity and Born charges with their ground state (10 atoms, 60 k-points, further k-points of its own for the field's response): 22 s on 16 vCPUs (AMD EPYC).", "pydefect, finite-size charge corrections, 29 runs: 2 to 3 s each on 4 vCPUs (AMD EPYC), summing to 63 s.", "Its runs, timed or not, include those on the perfect crystal, and the semilocal search for the defect's structures."]}}